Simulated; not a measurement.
{"formula": "La2RhAgZn", "space_group": "P2_1/m", "property": "plasma frequency and Fermi velocity", "method": {"name": "r²SCAN", "program": "The DFT code and BoltzTraP2 26.3.1", "known_error": "In our tests on 28 metals, its plasma frequencies missed the measured ones by 13% in the median and were mostly too high, most of all in the magnets Fe and FeSn, at 1.7 and 2.6 times the measured."}, "notes": ["BoltzTraP2 interpolated the bands from 1743 irreducible k-points. The sums over the Fermi surface are at 300 K, without spin–orbit coupling. The plasma frequency is Drude's, unscreened. All electrons are taken to have one mean free path λ, which isn't calculated. Correlations that make electrons heavier are left out."], "structure": {"cell": {"a": 7.711, "b": 4.281, "c": 7.872, "beta": 109.18}, "sites": [["La", "2e", 0.1345, 0.25, 0.3543], ["La", "2e", 0.2767, 0.25, 0.958], ["Rh", "2e", 0.8721, 0.25, 0.8939], ["Ag", "2e", 0.6612, 0.25, 0.3383], ["Zn", "2e", 0.5504, 0.25, 0.6639]], "relaxed_in": "r²SCAN", "starting_structure": "a calculated one from the Alexandria database"}, "values": {"plasma_frequency_eV": 2.73, "rms_fermi_velocity_1e5_m_per_s": 3.54, "resistivity_times_mean_free_path_1e-16_ohm_m2": 24.8, "lowest_plasma_frequency_eV": 2.14, "highest_plasma_frequency_eV": 3.15, "resistivity_times_mean_free_path_along_best_axis_1e-16_ohm_m2": 19.8, "resistivity_times_mean_free_path_along_worst_axis_1e-16_ohm_m2": 37.5}, "ground_state": {"method": "r²SCAN", "program": "dft", "energy_above_hull_meV_per_atom": 34, "magnetic_order": "none"}, "notes_on_the_results": {"notes": ["The plasma frequency is 3.15 eV along b, 2.81 at 7° from [10−1] and 2.14 at 8° from [101], with a root mean square of 2.73. On their own k-mesh, these sums have 0.56 states per eV and atom at the Fermi level.", "The resistivity times λ is 19.8 × 10⁻¹⁶ Ω m² along b, 22.9 at 11° from [10−1] and 37.5 at 12° from [101], with a harmonic mean of 24.8."]}, "run_times": {"this_property": ["r²SCAN single point with band energies, 8 runs (10 atoms, 180 k-points): from 15 s (bands at 91 k-points) to 48 s (bands at 871 k-points) on 16 vCPUs (AMD EPYC), summing to 4.4 min.", "BoltzTraP2, band interpolation and Boltzmann transport, 4 runs (10 atoms, 7 bands): from 3 s (91 irreducible k-points) to 14 s (1,743 irreducible k-points) on 4 vCPUs (AMD EPYC), summing to 24 s.", "Together these used 72 vCPU-minutes."]}}